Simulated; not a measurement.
{"series": "The ions of TiCl₄₋ₙ(OEt)ₙ, in the gas", "what_changes": "the number of Cl ligands that OEt replaces, n", "about": "These values are gathered from the members' own records, and the series may have further members that aren't given here. A pair of members is compared in the methods that have both. The methods disagree on it if two put it in opposite orders, each by more than any stated margin, and it's otherwise too close to tell if one is within that margin. Signs are counted likewise. A percentage is null where the mean size is within the margin. Agreement between methods doesn't show that they're right.", "quantities": [{"quantity": "the vertical ionisation energy, in eV", "methods_and_checks": ["Single points in PySCF, in a triple-zeta basis with diffuse functions (quadruple zeta for CCSD(T)), on ωB97X-D3(BJ) structures, with a shared spin–orbit shift and, unless the value is vertical, zero-point energy. A member may never have been made. The check that follows covers only the members that are marked as within it. On 24 measured vertical ionisation energies of transition metals' compounds (d⁰ and d¹⁰ halides and oxides, metallocenes and two carbonyls), ωB97M-V is off by a mean of 0.22 eV (2.3%), which passes the limit of 5% that was set beforehand, as do its trends."], "members": [{"member": "TiCl4", "note": "It's within the check.", "ωB97M-V": 11.83, "PBE0-D3(BJ)": 11.47, "r²SCAN-D4": 11.17, "B2GP-PLYP-D3(BJ)": 11.67, "CCSD(T)": 11.81}, {"member": "TiCl3(OEt)", "ωB97M-V": 11.16, "PBE0-D3(BJ)": 10.69, "r²SCAN-D4": 10.35, "B2GP-PLYP-D3(BJ)": 11.18, "CCSD(T)": 11.21}, {"member": "Ti(OEt)4", "ωB97M-V": 9.52, "PBE0-D3(BJ)": 8.97, "r²SCAN-D4": 8.53, "B2GP-PLYP-D3(BJ)": 9.57}], "agreement": {"margin": 0.05, "all methods": {"on_each_member's_sign": {"agree": 3, "disagree": 0}, "on_each_pair's_order": {"agree": 3, "disagree": 0}}, "PBE0-D3(BJ) against ωB97M-V": {"on_each_member's_sign": {"agree": 3, "disagree": 0}, "on_each_pair's_order": {"agree": 3, "disagree": 0}, "mean_difference": -0.46, "mean_absolute_difference_as_percent_of_the_mean_size": 4.2, "mean_absolute_difference_in_changes_between_members_as_percent_of_their_mean_size": 8.2}, "r²SCAN-D4 against ωB97M-V": {"on_each_member's_sign": {"agree": 3, "disagree": 0}, "on_each_pair's_order": {"agree": 3, "disagree": 0}, "mean_difference": -0.82, "mean_absolute_difference_as_percent_of_the_mean_size": 7.6, "mean_absolute_difference_in_changes_between_members_as_percent_of_their_mean_size": 14.3}, "B2GP-PLYP-D3(BJ) against ωB97M-V": {"on_each_member's_sign": {"agree": 3, "disagree": 0}, "on_each_pair's_order": {"agree": 3, "disagree": 0}, "mean_difference": -0.03, "mean_absolute_difference_as_percent_of_the_mean_size": 0.7, "mean_absolute_difference_in_changes_between_members_as_percent_of_their_mean_size": 9.1}, "CCSD(T) against ωB97M-V": {"on_each_member's_sign": {"agree": 2, "disagree": 0}, "on_each_pair's_order": {"agree": 1, "disagree": 0}, "mean_difference": 0.015, "mean_absolute_difference_as_percent_of_the_mean_size": 0.3, "mean_absolute_difference_in_changes_between_members_as_percent_of_their_mean_size": 10.4}}}, {"quantity": "the adiabatic ionisation energy, in eV", "methods_and_checks": ["Single points in PySCF, in a triple-zeta basis with diffuse functions (quadruple zeta for CCSD(T)), on ωB97X-D3(BJ) structures, with a shared spin–orbit shift and, unless the value is vertical, zero-point energy. A member may never have been made. Each ion has the lowest form that any start reached. Other isomers weren't searched for, and may lie lower. The check that follows covers only the members that are marked as within it. On 23 measured adiabatic ionisation energies of transition metals' compounds (small oxides, carbonyls, Cp compounds and three monofluorides), ωB97M-V is off by a mean of 0.22 eV (2.9%), which passes the limit of 5% that was set beforehand, as do its trends."], "members": [{"member": "TiCl4", "ωB97M-V": 11.32, "PBE0-D3(BJ)": 11.15, "r²SCAN-D4": 11.11, "B2GP-PLYP-D3(BJ)": 11.29, "CCSD(T)": 11.39}, {"member": "TiCl3(OEt)", "note": "In ωB97M-V the form found of TiCl3(OEt)⁺ lies 0.26 eV above TiCl3 and OEt⁺ (rearranged), so it's at best metastable, and a loose complex of those would be lower.", "ωB97M-V": 10.36, "PBE0-D3(BJ)": 10.17, "r²SCAN-D4": 10.03, "B2GP-PLYP-D3(BJ)": 10.46, "CCSD(T)": 10.57}, {"member": "Ti(OEt)4", "ωB97M-V": 8.59, "PBE0-D3(BJ)": 8.4, "r²SCAN-D4": 8.27, "B2GP-PLYP-D3(BJ)": 8.59}], "agreement": {"margin": 0.05, "all methods": {"on_each_member's_sign": {"agree": 3, "disagree": 0}, "on_each_pair's_order": {"agree": 3, "disagree": 0}}, "PBE0-D3(BJ) against ωB97M-V": {"on_each_member's_sign": {"agree": 3, "disagree": 0}, "on_each_pair's_order": {"agree": 3, "disagree": 0}, "mean_difference": -0.183, "mean_absolute_difference_as_percent_of_the_mean_size": 1.8, "mean_absolute_difference_in_changes_between_members_as_percent_of_their_mean_size": 0.7}, "r²SCAN-D4 against ωB97M-V": {"on_each_member's_sign": {"agree": 3, "disagree": 0}, "on_each_pair's_order": {"agree": 3, "disagree": 0}, "mean_difference": -0.287, "mean_absolute_difference_as_percent_of_the_mean_size": 2.8, "mean_absolute_difference_in_changes_between_members_as_percent_of_their_mean_size": 4.4}, "B2GP-PLYP-D3(BJ) against ωB97M-V": {"on_each_member's_sign": {"agree": 3, "disagree": 0}, "on_each_pair's_order": {"agree": 3, "disagree": 0}, "mean_difference": 0.0233, "mean_absolute_difference_as_percent_of_the_mean_size": 0.4, "mean_absolute_difference_in_changes_between_members_as_percent_of_their_mean_size": 4.8}, "CCSD(T) against ωB97M-V": {"on_each_member's_sign": {"agree": 2, "disagree": 0}, "on_each_pair's_order": {"agree": 1, "disagree": 0}, "mean_difference": 0.14, "mean_absolute_difference_as_percent_of_the_mean_size": 1.3, "mean_absolute_difference_in_changes_between_members_as_percent_of_their_mean_size": 14.6}}}, {"quantity": "the adiabatic electron affinity, in eV", "methods_and_checks": ["Single points in PySCF, in a triple-zeta basis with diffuse functions (quadruple zeta for CCSD(T)), on ωB97X-D3(BJ) structures, with a shared spin–orbit shift and, unless the value is vertical, zero-point energy. A member may never have been made. Each ion has the lowest form that any start reached. Other isomers weren't searched for, and may lie lower. The check that follows covers only the members that are marked as within it. On 36 measured adiabatic electron affinities of transition metals' compounds (mostly oxides and carbonyls, with only two halides), ωB97M-V is off by a mean of 0.20 eV (9.8%), which passes the limit of 12% that was set beforehand, as do its trends."], "members": [{"member": "TiCl4", "note": "ωB97M-V is 0.38 eV from CCSD(T) for this value, so the main value is unsure. CCSD(T) is unsure, since its triples move it by 0.69 eV for this value.", "ωB97M-V": 3.11, "PBE0-D3(BJ)": 2.84, "r²SCAN-D4": 2.45, "B2GP-PLYP-D3(BJ)": 2.64, "CCSD(T)": 2.73}, {"member": "TiCl3(OEt)", "note": "ωB97M-V is 0.37 eV from CCSD(T) for this value, so the main value is unsure. CCSD(T) is unsure, since its triples move it by 0.61 eV for this value.", "ωB97M-V": 2.41, "PBE0-D3(BJ)": 2.13, "r²SCAN-D4": 1.77, "B2GP-PLYP-D3(BJ)": 1.96, "CCSD(T)": 2.04}, {"member": "Ti(OEt)4", "ωB97M-V": 0.57, "PBE0-D3(BJ)": 0.36, "r²SCAN-D4": 0.08, "B2GP-PLYP-D3(BJ)": 0.21}], "agreement": {"margin": 0.05, "all methods": {"on_each_member's_sign": {"agree": 3, "disagree": 0}, "on_each_pair's_order": {"agree": 3, "disagree": 0}}, "PBE0-D3(BJ) against ωB97M-V": {"on_each_member's_sign": {"agree": 3, "disagree": 0}, "on_each_pair's_order": {"agree": 3, "disagree": 0}, "mean_difference": -0.253, "mean_absolute_difference_as_percent_of_the_mean_size": 12.5, "mean_absolute_difference_in_changes_between_members_as_percent_of_their_mean_size": 2.8}, "r²SCAN-D4 against ωB97M-V": {"on_each_member's_sign": {"agree": 3, "disagree": 0}, "on_each_pair's_order": {"agree": 3, "disagree": 0}, "mean_difference": -0.597, "mean_absolute_difference_as_percent_of_the_mean_size": 29.4, "mean_absolute_difference_in_changes_between_members_as_percent_of_their_mean_size": 6.7}, "B2GP-PLYP-D3(BJ) against ωB97M-V": {"on_each_member's_sign": {"agree": 3, "disagree": 0}, "on_each_pair's_order": {"agree": 3, "disagree": 0}, "mean_difference": -0.427, "mean_absolute_difference_as_percent_of_the_mean_size": 21.0, "mean_absolute_difference_in_changes_between_members_as_percent_of_their_mean_size": 4.3}, "CCSD(T) against ωB97M-V": {"on_each_member's_sign": {"agree": 2, "disagree": 0}, "on_each_pair's_order": {"agree": 1, "disagree": 0}, "mean_difference": -0.375, "mean_absolute_difference_as_percent_of_the_mean_size": 13.6, "mean_absolute_difference_in_changes_between_members_as_percent_of_their_mean_size": 1.4}}}, {"quantity": "the peak of the total cross section for ionisation by electrons, in Å²", "methods_and_checks": ["The binary-encounter-Bethe (BEB) model, on PySCF's Hartree–Fock orbitals with its threshold moved to DFT's ionisation energy, or on G₀W₀'s levels from ωB97X-D3(BJ). Both have core potentials beyond Ne. On 1 measured peak cross section of a transition metal's compound, BEB on Hartree–Fock's levels is off by 0.30 Å² (2.0%), but that is too few to judge."], "members": [{"member": "TiCl4", "BEB on Hartree–Fock's levels": 14.7, "BEB on G₀W₀'s levels": 16.5}, {"member": "TiCl3(OEt)", "BEB on Hartree–Fock's levels": 18.3, "BEB on G₀W₀'s levels": 20.8}, {"member": "Ti(OEt)4", "BEB on Hartree–Fock's levels": 29.6, "BEB on G₀W₀'s levels": 34.9}], "agreement": {"BEB on G₀W₀'s levels against BEB on Hartree–Fock's levels": {"on_each_member's_sign": {"agree": 3, "disagree": 0}, "on_each_pair's_order": {"agree": 3, "disagree": 0}, "mean_difference": 3.2, "mean_absolute_difference_as_percent_of_the_mean_size": 15.3, "mean_absolute_difference_in_changes_between_members_as_percent_of_their_mean_size": 23.5}}}, {"quantity": "the mean static electronic polarisability, in Å³", "methods_and_checks": ["ωB97M-V without its VV10 term, in PySCF, with all electrons in x2c-TZVPPall and diffuse functions. The polarisability is the electronic part alone, from the dipole in small static fields. The check that follows covers only the members that are marked as within it. On 16 measured polarisabilities (of hydrides, halides, three metallocenes and OsO4), ωB97M-V is off by a mean of 0.31 Å³ (3.6%), which passes the limit of 6% that was set beforehand, as do its trends."], "members": [{"member": "TiCl4", "ωB97M-V": 13.9}, {"member": "TiCl3(OEt)", "ωB97M-V": 16.4}, {"member": "Ti(OEt)4", "ωB97M-V": 23.3}]}]}